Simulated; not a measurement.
{"formula": "La2Pd7Al12", "space_group": "P-6", "property": "plasma frequency and Fermi velocity", "method": {"name": "r²SCAN", "program": "The DFT code and BoltzTraP2 26.3.1", "known_error": "In our tests on 28 metals, its plasma frequencies missed the measured ones by 13% in the median and were mostly too high, most of all in the magnets Fe and FeSn, at 1.7 and 2.6 times the measured."}, "notes": ["BoltzTraP2 interpolated the bands from 1342 irreducible k-points. The sums over the Fermi surface are at 300 K, without spin–orbit coupling. The plasma frequency is Drude's, unscreened. All electrons are taken to have one mean free path λ, which isn't calculated. Correlations that make electrons heavier are left out."], "structure": {"cell": {"a": 9.932, "c": 4.23}, "sites": [["La", "1a", 0, 0, 0], ["La", "1d", "1/3", "2/3", 0.5], ["Pd", "1e", "2/3", "1/3", 0], ["Pd", "3j", 0.0168, 0.4556, 0], ["Pd", "3k", 0.2504, 0.2454, 0.5], ["Al", "3j", 0.1504, 0.7642, 0], ["Al", "3j", 0.3778, 0.2086, 0], ["Al", "3k", 0.0138, 0.28, 0.5], ["Al", "3k", 0.5482, 0.416, 0.5]], "relaxed_in": "r²SCAN", "starting_structure": "a calculated one from the Alexandria database"}, "values": {"plasma_frequency_eV": 3.22, "rms_fermi_velocity_1e5_m_per_s": 5.11, "resistivity_times_mean_free_path_1e-16_ohm_m2": 26.0, "lowest_plasma_frequency_eV": 1.93, "highest_plasma_frequency_eV": 4.87, "resistivity_times_mean_free_path_along_best_axis_1e-16_ohm_m2": 12.2, "resistivity_times_mean_free_path_along_worst_axis_1e-16_ohm_m2": 59.4}, "ground_state": {"method": "r²SCAN", "program": "dft", "energy_above_hull_meV_per_atom": 14, "magnetic_order": "none"}, "notes_on_the_results": {"notes": ["The plasma frequency is 1.93 eV in the ab plane and 4.87 along c, with a root mean square of 3.22. On their own k-mesh, these sums have 0.26 states per eV and atom at the Fermi level.", "The resistivity times λ is 59.4 × 10⁻¹⁶ Ω m² in the ab plane and 12.2 along c, with a harmonic mean of 26.0."]}, "run_times": {"this_property": ["r²SCAN single point with band energies, 10 runs (21 atoms, 144 k-points): from 16 s (bands at 30 k-points) to 81 s (bands at 671 k-points) on 16 vCPUs (AMD EPYC), summing to 8.8 min.", "BoltzTraP2, band interpolation and Boltzmann transport, 5 runs (21 atoms, 11 bands): from 3 s (30 irreducible k-points) to 12 s (1,342 irreducible k-points) on 4 vCPUs (AMD EPYC), summing to 27 s.", "Together these used 2.4 vCPU-hours."]}}